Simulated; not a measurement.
{"formula": "SrPb2Se3", "space_group": "Immm", "property": "refractive index and optical absorption", "method": {"name": "r²SCAN with spin–orbit coupling, by independent particles, with the shift that would give HSE06's gap without the coupling, and without excitons, local fields or phonons", "program": "dft", "known_error": "In our tests it missed 15 measured gaps of compounds of Tl, Pb or Bi by 0.4 eV on average, mostly too low, and eight refractive indices were 4% too high."}, "notes": ["Each transition is smeared by 0.1 eV, which limits how well an onset is placed.", "The remaining notes are on the crystal's structure and ground state.", "Without spin–orbit coupling, the gap in r²SCAN+rVV10 of a compound of Pb, Bi or Po can be far wider than the real one, as it is in PbTe and Bi₂Te₃.", "With spin–orbit coupling a gap in r²SCAN+rVV10 is usually too narrow, so it needn't be nearer the real one than the gap without."], "caution": "Some of these results are doubtful; see the notes after them.", "structure": {"cell": {"a": 4.371, "b": 6.17, "c": 13.135}, "sites": [["Sr", "2a", 0, 0, 0], ["Pb", "4i", 0, 0, 0.3334], ["Se", "2d", 0.5, 0, 0.5], ["Se", "4j", 0.5, 0, 0.1675]], "relaxed_in": "r²SCAN+rVV10", "starting_structure": "a calculated one from the Alexandria database"}, "values": {"refractive_index_at_long_wavelengths": 3.45, "electronic_permittivity": 11.9, "refractive_index_at_589_nm": 4.01, "refractive_index_at_589_nm_by_polarisation": {"along a": 4.08, "along b": 4.2, "along c": 3.93}, "birefringence_at_long_wavelengths": 0.449, "birefringence_at_589_nm": 0.266, "abbe_number": null, "onset_of_direct_absorption_at_1_per_μm_eV": 1.19, "onset_above_band_gap_eV": 0.08, "onset_of_direct_absorption_at_10_per_μm_eV": 1.68, "direct_absorption_at_589_nm_per_μm": 23, "efficiency_of_an_ideal_solar_cell_0.5_μm_thick_by_direct_absorption_percent": 30.4}, "ground_state": {"method": "r²SCAN+rVV10", "program": "dft", "energy_above_hull_meV_per_atom": 10, "magnetic_order": "none"}, "notes_on_the_results": {"notes": ["Every transition is moved up by 0.18 eV, which without the coupling would make the least direct gap 1.91 eV, as in HSE06. The coupling narrows r²SCAN's least direct gap by 0.79 eV, to 0.93 eV, which the shift makes 1.12 eV. It narrows r²SCAN's band gap by 0.68 eV, and the same change turns the 1.79 eV in HSE06 into 1.11 eV.", "Some polarisation reaches 1 per μm at 1.14 eV, and at 1.30 eV all of them do, a spread of 0.16 eV. By axis, it is first reached at 1.23 eV along a, 1.14 eV along b and 1.30 eV along c.", "Up to 8 eV, the mean ε₂, smoothed by 0.1 eV, has a peak of 18 at 2.9 eV.", "Light of 589 nm lies above the direct gap, so the index there is the real part of a complex one, which we haven't tested and which can change fast with the wavelength. The mean index rises by 0.3247 from 656 to 486 nm, for an Abbe number of 9.3, which doesn't count, since the crystal absorbs at or near those wavelengths.", "Sunlight (AM1.5G) offers 43.9 mA/cm² above the band gap of 1.11 eV, of which a film 500 nm thick on a mirror, with no reflection at its front, absorbs 40.4. With only the radiative loss of a perfect absorber with that gap, a film's efficiency would be 30.4%.", "Without the coupling, by the same functional and shift, absorption would reach 1 per μm at 1.95 eV, which is 0.16 eV above its band gap of 1.79 eV; the spread between polarisations would be 0.32 eV; at 589 nm the absorption would be 5.1 per μm and the index 4.19; a film's efficiency would be 21.7%."]}, "run_times": {"this_property": ["r²SCAN single point, 2 runs (6 atoms): 5 s (48 k-points) and 19 s (192 k-points) on 4 vCPUs (Intel Xeon).", "r²SCAN single point with band energies, 5 runs (6 atoms, 48 k-points): from 5 s (bands at 11 k-points) to 25 s (bands at 78 k-points) on 4 vCPUs (Intel Xeon), summing to 56 s.", "HSE06 single point with band energies (6 atoms, 48 k-points, bands at 7 k-points): 7 s on 16 vCPUs (AMD EPYC).", "r²SCAN+SOC single point with band energies (6 atoms, 48 k-points, with a search for the band edges over many further k-points): 5 s on 16 vCPUs (AMD EPYC).", "r²SCAN+SOC single point with independent-particle optics (6 atoms, 243 k-points, 6,561-point k-mesh for the optics, 160 bands): 13 min on 16 vCPUs (Intel Xeon).", "r²SCAN single point with independent-particle optics (6 atoms, 243 k-points, 6,561-point k-mesh for the optics, 80 bands): 30 s on 16 vCPUs (AMD EPYC).", "r²SCAN single point with independent-particle optics (6 atoms, 120 k-points, 60-point k-mesh for the optics, 80 bands, k·p interpolation between the k-points): 27 s on 4 vCPUs (Intel Xeon).", "Together these used 3.8 vCPU-hours."]}}